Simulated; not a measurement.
{"formula": "KCaCrF6", "space_group": "P-31c", "property": "orbital make-up of the electronic states", "method": {"name": "r²SCAN+U (U = 1 eV on Cr), with Löwdin's projections of the states", "program": "our DFT code", "known_error": "In our tests on eleven compounds of Cr to Ni, VASP's U, which acts on other orbitals than our DFT code's, gave the d states 1 to 9 points more of the valence edge, in one made the lowest empty state another band's, and moved the d states' centre up by up to 0.4 eV and the anion's p down by up to 0.6 in the five where those were compared, while another choice of orbitals often changes a share by 10 to 60% of itself."}, "notes": ["Our DFT code projects the states on free atoms' orbitals, made orthogonal by Löwdin's method, and our own script averages over energy, so counts and shares are approximate.", "A shell's centre is the mean energy of the middle 80% of its filled states, over all its element's atoms, and its marks are the means around their 10% and 90% points. Its count includes its share of the bonds, so a formally empty shell has one too.", "What a shell has below the lowest energy that is counted, as in the 2s bands of N, O and F, is left out, so its count can be short.", "Energies are from the valence-band top, and states are counted down to −12 eV, or −17 for K 3p. A shell may have gaps between its marks, so its centre is a mean and needn't be a level. Weight in a distant band can pull a mark far out, and the centre too.", "The U lowers the filled states of the shell that it acts on and raises the empty ones, so these figures depend on its size.", "The shares of the highest filled and the lowest empty state are means over any states that are degenerate with them. Those within 0.3 eV can differ, since a flatter band nearby can outweigh that state.", "The rest of the states lies in shells that aren't named, such as most elements' outer s, or in no orbital, as between the atoms. Most metals' empty p shells aren't projected on, so their neighbours' counts and shares take in part of that weight.", "The empty d shell of Ca is projected on for the shares, and not for the counts.", "The d shell of Ca is wide enough to take in part of the neighbours' states, so its weight in the filled states can be too high.", "The remaining notes are on the crystal's structure and ground state.", "In our tests on five chlorides and bromides, the gap in r²SCAN with a U was up to 1.5 eV too narrow. We have tested no fluoride, whose gap may be several eV too narrow.", "r²SCAN+U can choose the wrong magnetic order, or give one to a crystal that really has none."], "caution": "The crystal's structure or ground state is in some doubt; see the notes after the results.", "structure": {"cell": {"a": 5.657, "c": 10.753}, "sites": [["K", "2b", 0, 0, 0], ["Ca", "2c", "1/3", "2/3", 0.25], ["Cr", "2d", "2/3", "1/3", 0.25], ["F", "12i", 0.0443, 0.3929, 0.6503]], "relaxed_in": "r²SCAN+U (U = 1 eV on Cr)", "starting_structure": "a calculated one from the Alexandria database"}, "values": {"filled_shells": {"K 3p": {"electrons_per_atom": 6.0, "centre_eV": -11.0, "lower_mark_eV": -11.0, "upper_mark_eV": -11.0}, "Cr 3d": {"electrons_per_atom": 3.9, "centre_eV": -1.95, "lower_mark_eV": -4.6, "upper_mark_eV": 0.0}, "F 2p": {"electrons_per_atom": 5.7, "centre_eV": -3.39, "lower_mark_eV": -4.6, "upper_mark_eV": -2.5}}, "shares_within_0.3_eV_of_the_valence_band_top_percent": {"Cr 3d": 70, "F 2p": 26, "Ca 3d": 1, "the rest": 4}, "shares_within_0.3_eV_of_the_conduction_band_bottom_percent": {"Cr 3d": 73, "F 2p": 19, "Ca 3d": 1, "the rest": 7}, "shares_of_the_highest_filled_state_percent": {"Cr 3d": 69, "F 2p": 28, "the rest": 3}, "shares_of_the_lowest_empty_state_percent": {"Cr 3d": 74, "F 2p": 18, "Ca 3d": 1, "the rest": 7}, "other_spins_edge_below_the_valence_band_top_eV": 2.32, "other_spins_edge_above_the_conduction_band_bottom_eV": 0.83, "top_and_bottom_have_opposite_spins": false}, "ground_state": {"method": "r²SCAN+U", "program": "our DFT code", "energy_above_hull_meV_per_atom": 37, "magnetic_order": "ferromagnetic", "kind_of_order_is_decided_in_this_method": false}, "notes_on_the_results": {"notes": ["The highest energy at which K 3p holds most of the states is −10.93 eV, and the next band begins 5.95 eV above that.", "The remaining notes are on the crystal's structure and ground state.", "The magnetic order is undecided, since the lowest states are too close to rank with confidence."]}, "run_times": {"this_property": ["Our DFT code, r²SCAN+U single point with density of states, 2 runs (18 atoms, 75 k-points, 864-point k-mesh for the density of states, spin-polarised): 18 to 20 s each on 16 vCPUs (AMD EPYC).", "Of these, the runs added for the analysis of the shells (methods run: r²SCAN+U) used 4.8 vCPU-minutes.", "Of these, the runs added for the analysis of the band edges (methods run: r²SCAN+U) used 5.3 vCPU-minutes.", "A calculation may also rest on runs that weren't added for it."]}}